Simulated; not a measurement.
{"formula": "C26H24CoN2O12", "space_group": "P-1", "property": "effective masses", "method": {"name": "r²SCAN+rVV10 without spin–orbit coupling or phonons, as the bare bands' conductivity masses, averaged over each edge's carriers at 300 K", "program": "The DFT code and BoltzTraP2 26.3.1", "known_error": "We have no test on magnets or on bands as narrow as its electrons' and holes', whose masses depend strongly on the functional, and whose real carriers often hop as small polarons."}, "notes": ["A carrier's mass is the harmonic mean over directions.", "The distance to the next band is the least at one k-point, among the states within 0.1 eV of the edge.", "A density-of-states mass is that of one band with both spins which would hold as many carriers.", "The moments are held in their order, which a real crystal may have lost at 300 K. Another order, even of nearly the same energy, can halve or double a heavy mass.", "Values are capped at 50 mₑ. A heavier mass is only rough, and the interpolation's noise can make it far too light.", "Coordinates of k are in the reciprocal axes of the conventional cell.", "The remaining notes are on the crystal's structure and ground state.", "Without a U, the gap in r²SCAN+rVV10 of a compound with moments on an open d shell can be several times too narrow.", "r²SCAN+rVV10 can choose the wrong magnetic order, or give one to a crystal that really has none."], "caution": "Some of these results are doubtful; see the notes after them.", "values": {"electron_mass_mₑ": 7.9, "electron_masses_by_direction_mₑ": {"at 5° from [1−1−1]": 3.1, "at 23° from a": 23, "at 13° from [1−11]": "over 50"}, "electron_density_of_states_mass_mₑ": 5.1, "effective_density_of_conduction_states_at_300_K_per_cm3": 2.9e+20, "conduction_bottom_at": "zone-boundary point k = (0.5, 0.5, 0)", "distance_to_the_next_conduction_band_of_its_spin_eV": 0.04, "distance_to_the_conduction_bottom_of_the_other_spin_eV": 0.11, "hole_mass_mₑ": "over 50", "hole_masses_by_direction_mₑ": {"at 2° from a": "over 50", "at 13° from [011]": "over 50", "at 8° from [01−1]": "over 50"}, "hole_density_of_states_mass_mₑ": 14, "effective_density_of_valence_states_at_300_K_per_cm3": 1.3e+21, "valence_top_at": "zone-boundary point k = (0.5, 0.5, 0)", "distance_to_the_next_valence_band_of_its_spin_eV": 0.07, "distance_to_the_valence_top_of_the_other_spin_eV": 0.34}, "structure": {"cell": {"a": 6.699, "b": 8.358, "c": 11.18, "alpha": 86.4, "beta": 90.3, "gamma": 83.95}, "sites": [["N", "2i", 0.0943, 0.8009, 0.8995], ["H", "2i", 0.077, 0.5419, 0.1763], ["H", "2i", 0.1341, 0.3267, 0.036], ["H", "2i", 0.1993, 0.7792, 0.2162], ["H", "2i", 0.2025, 0.0362, 0.6198], ["H", "2i", 0.2457, 0.6114, 0.5004], ["H", "2i", 0.3045, 0.8594, 0.3592], ["H", "2i", 0.2917, 0.4088, 0.3502], ["H", "2i", 0.3329, 0.9071, 0.8242], ["H", "2i", 0.3071, 0.0493, 0.1381], ["H", "2i", 0.3462, 0.094, 0], ["H", "2i", 0.4052, 0.706, 0.6747], ["H", "2i", 0.4349, 0.7471, 0.2101], ["Co", "1a", 0, 0, 0], ["C", "2i", 0.0137, 0.3251, 0.1004], ["C", "2i", 0.0202, 0.5539, 0.8212], ["C", "2i", 0.1712, 0.5619, 0.736], ["C", "2i", 0.1892, 0.2133, 0.8087], ["C", "2i", 0.1935, 0.2756, 0.68], ["C", "2i", 0.2056, 0.4394, 0.6474], ["C", "2i", 0.2121, 0.1623, 0.5941], ["C", "2i", 0.2413, 0.485, 0.5277], ["C", "2i", 0.2431, 0.8069, 0.8203], ["C", "2i", 0.2507, 0.2089, 0.4752], ["C", "2i", 0.2649, 0.3713, 0.4426], ["C", "2i", 0.2846, 0.0871, 0.3844], ["C", "2i", 0.2841, 0.693, 0.7368], ["O", "2i", 0.037, 0.1457, 0.8438], ["O", "2i", 0.278, 0.9374, 0.4266], ["O", "2i", 0.2929, 0.0143, 0.0567], ["O", "2i", 0.3196, 0.737, 0.2632], ["O", "2i", 0.3197, 0.1259, 0.2793], ["O", "2i", 0.3419, 0.2251, 0.8715]], "relaxed_in": "r²SCAN+rVV10", "starting_structure": "a measured one from the Crystallography Open Database"}, "ground_state": {"method": "r²SCAN+rVV10", "program": "dft", "energy_above_hull_meV_per_atom": 161, "magnetic_order": "ferromagnetic", "kind_of_order_is_decided_in_this_method": false}, "notes_on_the_results": {"notes": ["Electrons, whose edge lies at the zone-boundary point k = (0.5, 0.5, 0): 3.10 mₑ at 5° from [1−1−1], 22.6 at 23° from a and 66 at 13° from [1−11], with a harmonic mean of 7.86. Their density-of-states mass, that of one band with both spins which would hold as many carriers as all their valleys do, is 5.08 mₑ. At the edge's own wavevector, the next band of its spin lies 0.37 eV higher. Among the states within 0.1 eV of the edge, that vertical distance falls to about 0.04 eV. The other spin's edge lies about 0.11 eV higher.", "Holes, whose edge lies at the zone-boundary point k = (0.5, 0.5, 0): 320 mₑ at 2° from a, 580 at 13° from [011] and 1700 at 8° from [01−1], with a harmonic mean of 550. Their density-of-states mass, that of one band with both spins which would hold as many carriers as all their valleys do, is 13.8 mₑ. At the edge's own wavevector, the next band of its spin lies 0.07 eV lower. Among the states within 0.1 eV of the edge, that vertical distance is no smaller. The other spin's edge lies about 0.34 eV lower.", "HSE06 puts the conduction bottom at zone-boundary point k = (0.5, 0.5, 0.5), so the electrons' masses may differ from these.", "HSE06 puts the valence top at zone-boundary point k = (0, 0.5, 0), so the holes' masses may differ from these.", "The gap of these bands, 1.56 eV, is well under HSE06's, 3.47, but HSE06 can overstate the gaps of such compounds, so either may be the nearer.", "The remaining notes are on the crystal's structure and ground state.", "Its volume ends 5% smaller than in the measured structure from which it began. The calculation leaves out thermal and zero-point expansion.", "The magnetic order is undecided, since the lowest states are too close to rank with confidence."]}, "run_times": {"this_property": ["r²SCAN+rVV10 single point with band energies, 6 runs (65 atoms, 72 k-points, spin-polarised): from 84 s (bands at 7 k-points) to 3.9 min (bands at 320 k-points) on 16 vCPUs (AMD EPYC), summing to 17 min.", "BoltzTraP2, band interpolation and Boltzmann transport (65 atoms, 8 bands, 566 irreducible k-points): 17 s on 4 vCPUs (Intel Xeon).", "Together these used 4.6 vCPU-hours."]}}